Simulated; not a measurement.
{"formula": "GaSnTaO6", "space_group": "P-31c", "property": "orbital make-up of the electronic states", "method": {"name": "r²SCAN, with Löwdin's projections of the states", "program": "our DFT code", "known_error": "In our tests on 61 crystals, our DFT code and VASP agreed within 0.05 eV on a centre and 1 point on a share nine times in ten, but another choice of orbitals often changes a share by 10 to 60% of itself, and typically moves a centre by 0.1 eV, or by 0.3 for an early metal's d and 0.7 for a metal's p."}, "notes": ["Our DFT code projects the states on free atoms' orbitals, made orthogonal by Löwdin's method, and our own script averages over energy, so counts and shares are approximate.", "A shell's centre is the mean energy of the middle 80% of its filled states, over all its element's atoms, and its marks are the means around their 10% and 90% points. Its count includes its share of the bonds, so a formally empty shell has one too.", "What a shell has below the lowest energy that is counted, as in the 2s bands of N, O and F, is left out, so its count can be short.", "Energies are from the valence-band top, and states are counted down to −12 eV, or −17 for Ga 4s and Sn 5s. A shell may have gaps between its marks, so its centre is a mean and needn't be a level. Weight in a distant band can pull a mark far out, and the centre too.", "The shares of the highest filled and the lowest empty state are means over any states that are degenerate with them. Those within 0.3 eV can differ, since a flatter band nearby can outweigh that state.", "The rest of the states lies in shells that aren't named, such as most elements' outer s, or in no orbital, as between the atoms. Most metals' empty p shells aren't projected on, so their neighbours' counts and shares take in part of that weight.", "These states are calculated without spin–orbit coupling, which would split Sn 5p and Ta 5d.", "The remaining notes are on the crystal's structure and ground state.", "In a wide-gap oxide of Ti, V, Nb, Ta, Mo or W, the gap in r²SCAN is typically 0 to 15% below the measured edge of absorption, by our tests."], "values": {"filled_shells": {"Ga 4s": {"electrons_per_atom": 0.5, "centre_eV": -5.85, "lower_mark_eV": -7.2, "upper_mark_eV": -3.1}, "Ga 4p": {"electrons_per_atom": 0.7, "centre_eV": -3.73, "lower_mark_eV": -5.4, "upper_mark_eV": -1.8}, "Sn 5s": {"electrons_per_atom": 0.6, "centre_eV": -6.65, "lower_mark_eV": -7.4, "upper_mark_eV": -3.9}, "Sn 5p": {"electrons_per_atom": 0.9, "centre_eV": -4.09, "lower_mark_eV": -5.7, "upper_mark_eV": -2.0}, "Ta 5d": {"electrons_per_atom": 2.3, "centre_eV": -3.71, "lower_mark_eV": -6.0, "upper_mark_eV": -1.5}, "O 2p": {"electrons_per_atom": 4.9, "centre_eV": -2.32, "lower_mark_eV": -5.3, "upper_mark_eV": -0.4}}, "shares_within_0.3_eV_of_the_valence_band_top_percent": {"O 2p": 97, "Ta 5d": 1, "the rest": 1}, "shares_within_0.3_eV_of_the_conduction_band_bottom_percent": {"Ta 5d": 45, "Sn 5s": 27, "O 2p": 15, "Ga 4p": 3, "Sn 5p": 2, "Ga 4s": 1, "the rest": 8}, "shares_of_the_highest_filled_state_percent": {"O 2p": 98, "the rest": 1}, "shares_of_the_lowest_empty_state_percent": {"Ta 5d": 44, "Sn 5s": 29, "O 2p": 14, "Ga 4p": 3, "Sn 5p": 2, "the rest": 7}}, "structure": {"cell": {"a": 5.062, "c": 8.985}, "sites": [["Ga", "2c", "1/3", "2/3", 0.25], ["Sn", "2b", 0, 0, 0], ["Ta", "2d", "2/3", "1/3", 0.25], ["O", "12i", 0.0005, 0.3407, 0.6309]], "relaxed_in": "r²SCAN", "starting_structure": "a calculated one from the Alexandria database"}, "ground_state": {"method": "r²SCAN", "program": "our DFT code", "energy_above_hull_meV_per_atom": 83, "magnetic_order": "none"}, "run_times": {"this_property": ["Our DFT code, r²SCAN single point with density of states (18 atoms, 108 k-points, 1,183-point k-mesh for the density of states): 15 s on 16 vCPUs (AMD EPYC)."]}}